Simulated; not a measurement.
{"step": "MoHCp2* → MoH(Cp)* + (Cp)*", "abbreviations": {"Cp": "cyclopentadienyl, C5H5"}, "face": "Mo(110)", "about": "Part of a network of reactions for the thermal atomic layer deposition of Mo on itself. The slab was cut from the crystal at rev-vdW-DF2's lattice (a = 3.149 Å), and is 6.7 Å thick, with its lowest 50% of atoms held. In rev-vdW-DF2's tests of this slab with Cl, CO and an adatom, a finer k-mesh than the energies' moved an energy of adsorption by up to 0.03 eV (1.5%), a wider cell (where the site was the same) by 0.02 eV (0.8%), and more held layers by 0.02 eV (0.9%), where the percentages are of those energies' mean size. ", "method": "Plane-wave PAW DFT in our DFT code. rev-vdW-DF2 made the structures and vibrations, from starts that learned potentials proposed, and r²SCAN+rVV10, optB88-vdW and RPBE are single points on those structures. optB88-vdW is close kin to rev-vdW-DF2, so their agreement shows little, and RPBE has no dispersion, so it binds large fragments too weakly. A star marks what is adsorbed. Each fragment is alone in its cell on a clean face, where a film that grows is crowded and rough. Energies are electronic, with no zero-point energy unless they say so. The slab is Mo100, with its lowest 50 atoms held, in a cell of 1.75 nm² by 25 Å, with a dipole correction. Its k-mesh is 2×2 shifted for structures and 3×3 for energies, which are extrapolated from a Gaussian smearing of 0.2 eV. Each energy had a search for lower electronic states. rev-vdW-DF2's also tested for a magnet, and the other methods have spin only where it found one. Wavenumbers are with the slab held still, so by the reduced mass the stretch of a bond to one of its atoms is too low, by up to about half where that atom is much the lighter. Reactants and products are each at their lowest found, and apart, from runs that aren't among those timed here. Atoms count as bonded within 1.22 times the sum of their covalent radii plus 0.1 Å, and hollows of different stacking aren't told apart.", "search": "The learned potential PET-MAD began 32 scans, and refined the lowest, which it also tried at 24 other places. Another learned potential climbed from 32 copies of the lowest tops. DFT tried 4 of the lowest paths, and a lower one may exist. Moves between sites and conformers are taken to be faster than the step. One calculator jumped between all these structures, which is the likely cause of any warning on its trajectory's energy.", "known_errors": ["Against 15 barriers of small molecules on Ru, Rh, Ir and NiAl, derived from measurements (three are those of functionals that match molecular beams, one of them RPBE), the mean absolute error was 0.41 eV (46% of the mean size) in rev-vdW-DF2, 0.50 (55%) in r²SCAN+rVV10, 0.35 (39%) in optB88-vdW and 0.16 (18%) in RPBE. On average rev-vdW-DF2 put the 7 from the gas 0.56 eV (77%) too low, the 5 splittings on the surface 0.29 eV (31%) too low and the 3 recombinations 0.28 eV (22%) too high. In rev-vdW-DF2, 29 differences between them of over 0.2 eV (0.87 on average) were 58% off, and 86% had the right sign. So rev-vdW-DF2 missed our pass mark (0.2 eV and 25%, with differences under 50% off and 85% right in sign). RPBE met it. Trends between faces are barely tested. No measured case had a halogen, a precursor or a large ligand, or was on Mo or a silicide.", "In all 26 whole reactions that were checked against tabulated enthalpies (of metal halides, carbonyls and RuO₄), all four methods put the way from the gaseous precursor to the film too far uphill, by a mean 1.6 to 1.9 eV a molecule (47% to 57% of the mean size). Their spread doesn't show this error, and how it's shared among the steps is unknown.", "A random 162 steps were searched again on PET-MAD alone, about three times as hard and from another seed. In rev-vdW-DF2 its top was over 0.1 eV lower (about 14% of a typical barrier) in 24, and that much higher in 11. Only 10 of the lower ones were converged saddles that lead to the products, and those were at most 0.5 eV lower.", "As a test of the program alone, VASP made r²SCAN+rVV10 single points on the same structures for 1099 steps of smaller fragments without spin. Its barriers differed from our DFT code's by a mean 0.004 eV (0.6% of their mean size), and by at most 0.03."], "outcome": "The top is a saddle that was converged on DFT's forces, with a negative curvature along its mode. DFT relaxations from its two sides gave the structures before and after it. Those could stop at 0.05 eV/Å, so either may be a shelf and no true minimum.", "top_above_the_reactants_eV": {"rev-vdW-DF2": 0.3, "r²SCAN+rVV10": 0.28, "optB88-vdW": 0.24, "RPBE": 0.16, "range": "0.14 eV, 57% of their mean size (0.06 eV without RPBE)"}, "reaction_energy_eV": {"rev-vdW-DF2": -0.28, "r²SCAN+rVV10": -0.3, "optB88-vdW": -0.24, "RPBE": -0.02, "range": "0.28 eV, 133% of their mean size (0.06 eV without RPBE)", "signs": "too near zero to tell"}, "rates": {"about": "By transition-state theory, at kT/h over the highest in free energy of the top and the two sides, with no tunnelling, diffusion or count of equivalent paths. Where two fragments meet, a constant is per site, and is to be multiplied by both coverages. The adsorbate's atoms vibrate harmonically on a rigid slab, with imaginary modes and those under 50 cm⁻¹ raised to that, which understates the entropy of what is loosely bound.", "°C": [200, 300, 400], "forward": {"rev-vdW-DF2_zero_point_change_to_the_top_eV": 0.01, "rev-vdW-DF2_prefactor_over_the_top_at_300_°C_per_s": "8.9e+12", "log10_rate_constant_per_s": {"rev-vdW-DF2": [9.5, 10.2, 10.6], "r²SCAN+rVV10": [9.8, 10.3, 10.8], "optB88-vdW": [10.3, 10.8, 11.1], "RPBE": [11.1, 11.5, 11.7], "range": [1.6, 1.3, 1.1], "range_without_RPBE": [0.8, 0.6, 0.5]}}, "backward": {"rev-vdW-DF2_zero_point_change_to_the_top_eV": 0.08, "rev-vdW-DF2_prefactor_over_the_top_at_300_°C_per_s": "1.9e+13", "log10_rate_constant_per_s": {"rev-vdW-DF2": [6.3, 7.5, 8.3], "r²SCAN+rVV10": [6.2, 7.5, 8.3], "optB88-vdW": [7.4, 8.4, 9.2], "RPBE": [10.6, 11.1, 11.4], "range": [4.4, 3.6, 3.1], "range_without_RPBE": [1.2, 0.9, 0.9]}}}, "in_rev-vdW-DF2": {"apart": {"MoHCp2*": "Mo to 4 Mo; C to 1 Mo (×2); C to 2 Mo (×4); H to 1 Mo", "MoH(Cp)*": "Mo to 4 Mo; C to 2 Mo (×2); C to 1 Mo (×3); H to 1 Mo", "(Cp)*": "C to 2 Mo (×4); C to 1 Mo"}, "along_the_path": {"before": {"eV_against_the_top_on_the_structures_mesh": -0.28, "parting_Mo1–C8_Å": 2.42, "bonded": "Mo to 4 Mo; C to 3 Mo; C to 1 Mo (×4); C to 2 Mo; H to 1 Mo (×2)"}, "top": {"eV_against_the_top_on_the_structures_mesh": 0.0, "parting_Mo1–C8_Å": 3.03, "bonded": "Mo to 4 Mo; C to 3 Mo; C to 1 Mo (×2); C to 2 Mo (×2); H to 1 Mo"}, "after": {"eV_against_the_top_on_the_structures_mesh": 0.0, "parting_Mo1–C8_Å": 3.19, "bonded": "Mo to 4 Mo; C to 3 Mo; C to 1 Mo (×2); C to 2 Mo (×2); H to 1 Mo"}}, "at_the_top": {"bonds_to_the_slab_Å": {"Mo1–Mo(s)": [2.55, 2.62, 2.64, 3.14], "C2–Mo(s)": [2.51, 2.52, 2.55], "C4–Mo(s)": [2.15], "C6–Mo(s)": [2.42, 2.65], "C8–Mo(s)": [2.17], "C10–Mo(s)": [2.29, 2.46], "H22–Mo(s)": [1.89]}, "own_bonds_Å": {"C2–C4": 1.48, "C4–C6": 1.46, "C6–C8": 1.48, "C2–C10": 1.53, "C8–C10": 1.49, "Mo1–C12": 2.38, "Mo1–C14": 2.42, "C12–C14": 1.42, "Mo1–C16": 2.4, "C14–C16": 1.42, "Mo1–C18": 2.33, "C16–C18": 1.43, "Mo1–C20": 2.32, "C12–C20": 1.43, "C18–C20": 1.43, "Mo1–H22": 1.85}, "bader_charge_e": -1.28, "bader_charges_e": {"Mo1": 0.62, "C2": -0.33, "C4": -0.2, "C6": -0.25, "C8": -0.23, "C10": -0.31, "C12": -0.14, "C14": -0.12, "C16": -0.12, "C18": -0.16, "C20": -0.14}, "work_function_eV": {"clean": 4.84, "with_it": 4.13}, "d_band_centre_of_the_bonded_atoms_when_clean_eV": -0.2, "largest_move_of_a_slab_atom_Å": 0.23, "wavenumbers_cm-1": "38 60 65 72 94 119 127 166 185 233 281 282 313 328 371 390 530 563 571 577 651 681 701 728 757 767 777 782 808 816 838 855 862 867 892 919 930 984 988 991 1007 1037 1046 1099 1146 1173 1186 1197 1236 1247 1257 1333 1342 1374 1403 1405 2921 2953 3011 3063 3075 3089 3109 3127 3139 3149", "structure_Å": "Mo1 0.00 0.00 2.02; C2 -4.32 3.20 1.93; H3 -5.29 3.42 2.41; C4 -3.23 4.17 2.18; H5 -3.36 5.08 2.76; C6 -1.98 3.41 2.10; H7 -1.04 3.85 2.48; C8 -2.27 1.98 2.35; H9 -1.86 1.48 3.22; C10 -3.72 1.81 2.05; H11 -4.25 1.03 2.61; C12 0.01 0.06 4.39; H13 -0.92 0.04 4.96; C14 0.72 1.22 3.98; H15 0.43 2.25 4.16; C16 1.89 0.81 3.27; H17 2.66 1.46 2.88; C18 1.89 -0.63 3.23; H19 2.69 -1.25 2.84; C20 0.73 -1.09 3.93; H21 0.45 -2.12 4.08; H22 -1.61 -0.91 1.91; Mo(s) -1.23 -1.07 0.06; Mo(s) -2.08 1.54 0.23; Mo(s) 1.56 -1.01 0.14; Mo(s) 0.67 1.58 0.03; Mo(s) -4.80 1.60 0.03; Mo(s) -5.75 4.13 0.03; Mo(s) -2.99 4.20 0.04"}}, "notes": ["Whatever has over nine atoms other than H is in a wider cell than the rest. Each energy is taken against its own cell's clean slab."], "doubts": ["Some of these results are doubtful; see the notes after them."], "notes_on_the_results": {"doubts": ["MoHCp2* has a ring that lies on the slab, and holds its Mo by only one carbon, so it's well on the way to splitting.", "MoH(Cp)* has a ring that lies on the slab, and holds its Mo by only one carbon, so it's well on the way to splitting.", "On a rigid slab the saddle has no imaginary mode, so its lowest one is left out of the rates."]}, "run_times": ["a search for a fragment's poses with the learned potential PET-MAD (122 atoms): 903 s on 16 vCPUs (AMD EPYC).", "a search for a step's saddles with the learned potential PET-MAD (122 atoms): 2,622 s on 16 vCPUs (AMD EPYC).", "rev-vdW-DF2 search for a saddle and its ends in our DFT code, with the learned potential PET-MAD choosing the steps, 2 runs (122 atoms): 1,326 to 5,358 s each on 16 vCPUs (AMD EPYC).", "rev-vdW-DF2 relaxation of a slab in our DFT code (100 atoms): 112 s on 16 vCPUs (AMD EPYC).", "rev-vdW-DF2 single point on a slab in our DFT code, with a search for lower electronic states, 3 runs (100 to 122 atoms): 64 to 713 s each on 16 vCPUs (AMD EPYC).", "r²SCAN+rVV10 single point on a slab in our DFT code, with a search for lower electronic states, 2 runs (100 to 122 atoms): 253 to 298 s each on 16 vCPUs (AMD EPYC).", "optB88-vdW single point on a slab in our DFT code, with a search for lower electronic states, 2 runs (100 to 122 atoms): 78 to 158 s each on 16 vCPUs (AMD EPYC).", "RPBE single point on a slab in our DFT code, with a search for lower electronic states, 2 runs (100 to 122 atoms): 63 to 103 s each on 16 vCPUs (AMD EPYC).", "searches for saddles and their ends with a learned potential, and not DFT (122 atoms): 17 s on one shared H100.", "rev-vdW-DF2 force constants of an adsorbate by finite differences in our DFT code, 4 runs (122 atoms): 1,230 to 1,711 s each on 16 vCPUs (AMD EPYC)."]}